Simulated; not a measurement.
{"formula": "SrCa(O2)2", "space_group": "C2", "property": "surface energy and band edges", "of": {"face": "(1 0 0)", "termination": "half a plane of O, with O at 0.13 Å beneath it as cut"}, "method": {"name": "r²SCAN on a slab, with HSE06 for the band edges that are marked so", "program": "dft", "known_error": "In our tests on ten faces, ionisation energies were on average 0.4 eV off in HSE06 and 0.8 in r²SCAN, and up to 1.1 and 1.7 too low (MgO), and seven faces' affinities 0.3 and 0.4 eV off on average, and up to 0.9 and 1.2; the surface energy is untested."}, "notes": ["The band edges are the crystal's own, and leave out the face's states in the gap.", "The cut leaves half of one plane on each side, and a face that ends in a whole plane can have very different values.", "The cut breaks 22.3 Sr–O (2.53 to 2.55 Å) and 7.4 Ca–O (2.46 Å) bonds per nm², for the two new faces together.", "The slab is bare and stoichiometric. A learned potential (PET-OMat) chose its cut and starting positions, from which r²SCAN relaxed it, with its middle held. A reconstruction may have been missed.", "The remaining notes are on the crystal's structure and ground state.", "The gap in r²SCAN is typically 20 to 30% too narrow, by our tests."], "structure": {"cell": {"a": 7.008, "b": 3.729, "c": 7.229, "beta": 118.41}, "sites": [["Sr", "2a", 0, 0, 0], ["Ca", "2b", 0, 0.2978, 0.5], ["O", "4c", 0.2298, -0.0021, 0.8198], ["O", "4c", 0.2502, 0.7995, 0.6507]], "relaxed_in": "r²SCAN", "starting_structure": "a calculated one from the Open Quantum Materials Database", "slab": {"atoms": 42, "thickness_A": 21.6, "surface_cell": {"a": 3.73, "b": 7.23, "gamma": 90.0}}}, "values": {"surface_energy_J_per_m2": 1.28, "ionisation_energy_eV": 5.87, "electron_affinity_eV": 2.29, "ionisation_energy_hse06_eV": 6.73, "electron_affinity_hse06_eV": 1.63, "gap_at_face_eV": 2.32, "filled_surface_states_above_valence_top_eV": 0.84, "empty_surface_states_below_conduction_bottom_eV": 0.42, "tensile_surface_stress_averaged_over_directions_N_per_m": 0.3, "outer_atoms_move_out_from_slab_middle_A": {"O": -0.29}}, "ground_state": {"method": "r²SCAN", "program": "dft", "energy_above_hull_meV_per_atom": 18, "magnetic_order": "none"}, "notes_on_the_results": {"notes": ["Another cut of this face gives 1.36 J/m²."]}, "run_times": {"this_property": ["The learned potential PET-OMat, first guess at the structure, which DFT may not use (6 atoms): 8 s on 4 vCPUs (AMD EPYC).", "The learned potential PET-OMat, screening and relaxations of candidate slabs, 4 runs (at most 128 atoms): from 66 s (1 face) to 4.5 min (15 faces) on 16 vCPUs (AMD EPYC), summing to 8.5 min.", "r²SCAN relaxation in a fixed cell (30 atoms, 15 k-points, cell with vacuum, 4 steps): 51 s on 4 vCPUs (Intel Xeon 6975P-C).", "r²SCAN single point, 3 runs: from 13 s (6 atoms, 144 k-points) to 25 s (30 atoms, 18 k-points, cell with vacuum) on 4 vCPUs, summing to 52 s.", "r²SCAN relaxation in a fixed cell, 8 runs (cell with vacuum): from 20 s (30 atoms, 15 k-points, 6 steps) to 68 s (54 atoms, 30 k-points, 5 steps) on 16 vCPUs (AMD EPYC), summing to 4.3 min.", "r²SCAN single point, 8 runs: from 15 s (36 atoms, 12 k-points, cell with vacuum) to 91 s (54 atoms, 75 k-points, cell with vacuum) on 16 vCPUs (AMD EPYC), summing to 4.6 min.", "r²SCAN single point, 6 runs: from 10 s (6 atoms, 144 k-points) to 39 s (30 atoms, 18 k-points, cell with vacuum) on 4 vCPUs (AMD EPYC), summing to 2.6 min.", "r²SCAN single point with band energies, 4 runs (cell with vacuum): from 51 s (42 atoms, 18 k-points, bands at 26 k-points) to 2.1 min (54 atoms, 75 k-points, bands at 21 k-points) on 16 vCPUs (AMD EPYC), summing to 4.8 min.", "r²SCAN single point with band energies, 2 runs (6 atoms, bands at 1 k-point): 5 s (64 k-points) and 6 s (98 k-points) on 4 vCPUs (AMD EPYC).", "HSE06 single point with band energies (6 atoms, 64 k-points, bands at 2 k-points): 8 s on 16 vCPUs (AMD EPYC).", "HSE06 single point, 4 runs (cell with vacuum): from 43 s (30 atoms, 8 k-points) to 2.2 min (36 atoms, 12 k-points) on 16 vCPUs (AMD EPYC), summing to 4.5 min.", "Together these used 7.4 vCPU-hours.", "These runs were for 5 cuts of its faces together."]}}